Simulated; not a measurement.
{"material": "La2BiO2", "space_group": "I4/mmm (139)", "method": "Plane-wave PAW DFT in our DFT code, on a perfect, fully ordered crystal, which may really be disordered, or stable only at another pressure or temperature. The main method, r²SCAN, relaxed it at 0 K within its space group, and searched its primitive cell for a lower electronic or magnetic state. Its Fermi surface is in r²SCAN, PBEsol, LAK (the meta-GGA of Lebeda, Aschebrock and Kümmel), HSE06 and r²SCAN with spin–orbit coupling, all from that structure and any moments, with no further search. Spin–orbit coupling is left out unless it's named. The interpolated bands were cut into sheets at a row of energies, for a thermal mean at 295 K, and Chambers's formula was summed over the electrons' semiclassical orbits on them, without magnetic breakdown. Except in any section on phonons, the scattering isn't calculated. Every state is assumed to have either the same mean free path λ or the same relaxation time, whose size then cancels from the weak-field Hall coefficient. The Hall tensors for assumed scattering in r²SCAN, PBEsol, LAK, HSE06 and r²SCAN with spin–orbit coupling, at 295 and 0 K, and any bands' parts of them, come instead from further runs, in which our own code summed the weak-field limit of Chambers's formula over the sheets' triangles, with no orbits. Those sheets were cut at the usual accuracy.", "definitions": "The Hall tensor R is that of E = (R B) × J, and is negative for electrons. Its mean is a third of its trace. The Hall density is 1/|eR|, from that mean, and counts the carriers only for a single round pocket. ρλ is the resistivity times an equal path, and its mean is that of the mean conductivity. The Hall mobility is the size of the mean R over the mean resistivity, so in an anisotropic metal it mixes directions. It's left out where the anisotropy is extreme, or puts it above the mobility for every choice of axes. The ballistic conductance is per area of the named plane. x lies along a, y in the plane of a and b, and z at right angles to both.", "tests": "Our tests, as shares of a Hall tensor's largest component (or of 0.5e-10 m³/C, if that is more), for assumed scattering: in the main method, finer meshes and sheets moved about 4,000 metals' tensors at 0 K by a median 0.3%, about one in 100 by over 10%, and the worst by 56%. Our own sum over the triangles stands in for the orbits where the usual sheets failed, where ρλ differs over tenfold between directions, or where the tensors at 0 and 295 K lie very far apart. In PBEsol, VASP with BoltzTraP2 repeated 131 cells of up to 8 atoms within a median 2.5% for equal paths and 5% for equal times, though a tenth were over about 20% off, and the worst 73%. The finer settings moved the mean transverse magnetoresistance at 100 T nm by a median 0.3% of itself and up to 20%, where it's over 0.001%. HSE06's k-mesh is twice as coarse as the others', and neither it nor the phonons' meshes were tested.", "lab_check": "Our Hall coefficients missed their lab check, which was fixed beforehand for equal paths. In 15 nonmagnetic compounds at room temperature, two of them silicides and none an aluminide, the main method's differed from the measured ones by a median 59%, with one sign wrong, and 5 of 14 elements' signs were wrong too. For equal times the compounds' differed by 57%, with no sign wrong. With the phonons' own scattering they differed by 39%, with no sign wrong, in the 14 that gave a value. Most of the measurements are of films or were read off figures, and three doubtful ones were left out. Other studies of three of our worst misses, which we looked for only afterwards, differ from those used by up to tenfold and lie nearer to ours, so these figures may overstate our errors up to twofold.", "doubts": ["Some of these results are doubtful; see the notes after them."], "with_the_phonons'_scattering": "Its phonons weren't calculated, so its stability is unchecked too.", "Hall_coefficient_at_295_K_for_assumed_scattering_1e-10_m3_C": {"r²SCAN": {"equal_mean_free_paths": {"field along a": 6.72, "field along c": -0.007, "mean": 4.48}, "equal_relaxation_times": {"field along a": 14.2, "field along c": 0.291, "mean": 9.54}}, "PBEsol": {"equal_mean_free_paths": {"field along a": 5.5, "field along c": -0.007, "mean": 3.67}, "equal_relaxation_times": {"field along a": 12.1, "field along c": 0.511, "mean": 8.25}}, "LAK": {"equal_mean_free_paths": {"field along a": 6.95, "field along c": -0.007, "mean": 4.63}, "equal_relaxation_times": {"field along a": 13.9, "field along c": 0.275, "mean": 9.35}}, "HSE06": {"equal_mean_free_paths": {"field along a": 4.65, "field along c": -0.004, "mean": 3.1}, "equal_relaxation_times": {"field along a": 11.0, "field along c": 0.395, "mean": 7.47}}, "r²SCAN with spin–orbit coupling": {"equal_mean_free_paths": {"field along a": 18.3, "field along c": -0.428, "mean": 12.1}, "equal_relaxation_times": {"field along a": 13.9, "field along c": -2.49, "mean": 8.45}}}, "its_mean_for_equal_paths": {"sign": "All 5 methods with a value have it positive, though they share that assumption.", "range_across_methods_1e-10_m3_C": 9.0, "as_percent_of_their_mean_size": 160.0}, "from_that_mean": {"r²SCAN": {"sign": "as of holes", "Hall_density_1e22_per_cm3": 1.39, "Hall_density_per_atom": 0.33}, "PBEsol": {"sign": "as of holes", "Hall_density_1e22_per_cm3": 1.7, "Hall_density_per_atom": 0.403}, "LAK": {"sign": "as of holes", "Hall_density_1e22_per_cm3": 1.35, "Hall_density_per_atom": 0.319}, "HSE06": {"sign": "as of holes", "Hall_density_1e22_per_cm3": 2.01, "Hall_density_per_atom": 0.476}, "r²SCAN with spin–orbit coupling": {"sign": "as of holes", "Hall_density_1e22_per_cm3": 0.517, "Hall_density_per_atom": 0.122}}, "by_band_in_r²SCAN_for_equal_paths": {"about": "The bands near the Fermi level, upwards in energy, but for those with next to no part. Two that a screw axis sticks together on a face of the zone count as one.", "bands": [{"percent_of_the_conductivity": 20.5, "part_of_the_mean_Hall_coefficient_1e-10_m3_C": 7.27}, {"percent_of_the_conductivity": 79.5, "part_of_the_mean_Hall_coefficient_1e-10_m3_C": -2.79}]}, "magnetoresistance": {"about": "The rise of the resistivity in a field, in % and to no finer than 0.001, for equal paths. It depends only on the field times the path. A mean is over fields and currents along x, y and z. These values have no lab check.", "transverse_mean": {"r²SCAN": {"100 T nm": 0.69, "1000 T nm": 23.0}, "PBEsol": {"100 T nm": 0.63, "1000 T nm": 23.0}, "LAK": {"100 T nm": 0.68, "1000 T nm": 23.0}, "HSE06": {"100 T nm": 0.62, "1000 T nm": 22.0}, "r²SCAN with spin–orbit coupling": {"100 T nm": 0.41, "1000 T nm": 22.0}}, "longitudinal_mean": {"r²SCAN": {"100 T nm": 0.27, "1000 T nm": 4.9}, "PBEsol": {"100 T nm": 0.26, "1000 T nm": 5.5}, "LAK": {"100 T nm": 0.28, "1000 T nm": 5.0}, "HSE06": {"100 T nm": 0.24, "1000 T nm": 5.3}, "r²SCAN with spin–orbit coupling": {"100 T nm": 0.067, "1000 T nm": 1.3}}, "in_r²SCAN_at_100_T_nm": {"field along x": {"current along x": 0.004, "current along y": 0.003, "current along z": 0.67}, "field along y": {"current along x": 0.003, "current along y": 0.004, "current along z": 0.67}, "field along z": {"current along x": 1.4, "current along y": 1.4, "current along z": 0.81}}}, "Fermi_surface": {"r²SCAN": {"rho_lambda_1e-16_ohm_m2": {"along a": 19.1, "along c": 17900.0, "mean": 28.7}, "mean_speed_1e5_m_s": 10.1, "ballistic_conductance_1e15_S_m2": {"(001)": 0.0087, "(100)": 0.283, "(110)": 0.367, "(101)": 0.272, "(111)": 0.36}}, "PBEsol": {"rho_lambda_1e-16_ohm_m2": {"along a": 19.4, "along c": 15900.0, "mean": 29.0}, "mean_speed_1e5_m_s": 9.46, "ballistic_conductance_1e15_S_m2": {"(001)": 0.00917, "(100)": 0.28, "(110)": 0.362, "(101)": 0.27, "(111)": 0.355}}, "LAK": {"rho_lambda_1e-16_ohm_m2": {"along a": 19.1, "along c": 19300.0, "mean": 28.7}, "mean_speed_1e5_m_s": 10.4, "ballistic_conductance_1e15_S_m2": {"(001)": 0.00838, "(100)": 0.282, "(110)": 0.367, "(101)": 0.271, "(111)": 0.359}}, "HSE06": {"rho_lambda_1e-16_ohm_m2": {"along a": 19.3, "along c": 21000.0, "mean": 29.0}, "mean_speed_1e5_m_s": 11.4, "ballistic_conductance_1e15_S_m2": {"(001)": 0.008, "(100)": 0.282, "(110)": 0.363, "(101)": 0.271, "(111)": 0.356}}, "r²SCAN with spin–orbit coupling": {"rho_lambda_1e-16_ohm_m2": {"along a": 22.8, "along c": 1480.0, "mean": 33.9}, "mean_speed_1e5_m_s": 8.19, "ballistic_conductance_1e15_S_m2": {"(001)": 0.0185, "(100)": 0.242, "(110)": 0.306, "(101)": 0.233, "(111)": 0.3}}}, "at_0_K": {"Hall_coefficient_1e-10_m3_C": {"r²SCAN": {"equal_mean_free_paths": {"field along a": 6.79, "field along c": -0.007, "mean": 4.52}, "equal_relaxation_times": {"field along a": 14.2, "field along c": 0.292, "mean": 9.56}}}, "largest_change_of_a_component_with_finer_meshes_and_sheets_in_r²SCAN": {"equal_mean_free_paths": {"1e-10_m3_C": 0.033, "percent_of_the_largest_component": 0.5}, "equal_relaxation_times": {"1e-10_m3_C": 0.024, "percent_of_the_largest_component": 0.2}}}, "copper_calculated_likewise": {"Hall_coefficient_at_295_K_1e-10_m3_C": {"with_the_phonons'_scattering": {"r²SCAN": -0.399, "PBEsol": -0.389, "RPBE": -0.477}, "equal_mean_free_paths": {"r²SCAN": -0.357, "PBEsol": -0.358, "LAK": -0.35, "HSE06": -0.375}, "equal_relaxation_times": {"r²SCAN": -0.452, "PBEsol": -0.453, "LAK": -0.444, "HSE06": -0.472}}, "transverse_magnetoresistance_at_100_T_nm_percent": {"r²SCAN": 0.027, "PBEsol": 0.027, "LAK": 0.027, "HSE06": 0.028}}, "structure_in_r²SCAN": {"conventional_cell": {"lengths_A": [4.0777, 4.0777, 14.2305], "angles_deg": [90.0, 90.0, 90.0]}, "primitive_vectors_A": [[-2.0388, 2.0388, 7.1152], [2.0388, -2.0388, 7.1152], [2.0388, 2.0388, -7.1152]], "fractional_sites": [["La", 0.3354, 0.3354, 0.0], ["La", 0.6646, 0.6646, 0.0], ["Bi", 0.0, 0.0, 0.0], ["O", 0.75, 0.25, 0.5], ["O", 0.25, 0.75, 0.5]]}, "notes_on_the_results": {"doubts": ["In r²SCAN its ρλ differs 940-fold between directions, so a polycrystal's Hall coefficient can lie far from this mean.", "In r²SCAN, PBEsol, LAK, HSE06 and r²SCAN with spin–orbit coupling it conducts so poorly in some direction that the Hall components with the current or the Hall voltage along it, and so their mean, may be numerically unsure."]}, "run_times": ["r²SCAN relaxation of the crystal, with a search for lower electronic states, in our DFT code (5 atoms): 1,097 s on 32 vCPUs (Intel Xeon).", "r²SCAN Fermi sheets at 295 K, with their orbits in a magnetic field, in our DFT code (5 atoms): 53 s on 16 vCPUs (Intel Xeon).", "r²SCAN Fermi sheets at 0 K, with their orbits in a magnetic field, in our DFT code, 2 runs (5 atoms): 47 to 129 s each on 16 vCPUs (Intel Xeon).", "PBEsol Fermi sheets at 295 K, with their orbits in a magnetic field, in our DFT code (5 atoms): 31 s on 16 vCPUs (AMD EPYC).", "LAK Fermi sheets at 295 K, with their orbits in a magnetic field, in our DFT code (5 atoms): 32 s on 16 vCPUs (AMD EPYC).", "HSE06 Fermi sheets at 295 K, with their orbits in a magnetic field, in our DFT code (5 atoms): 148 s on 16 vCPUs (Intel Xeon).", "r²SCAN with spin–orbit coupling Fermi sheets at 295 K, with their orbits in a magnetic field, in our DFT code (5 atoms): 75 s on 16 vCPUs (AMD EPYC).", "r²SCAN Fermi sheets at 295 K, for the sum over their triangles, in our DFT code (5 atoms): 58 s on 16 vCPUs (AMD EPYC).", "PBEsol Fermi sheets at 295 K, for the sum over their triangles, in our DFT code (5 atoms): 37 s on 16 vCPUs (AMD EPYC).", "LAK Fermi sheets at 295 K, for the sum over their triangles, in our DFT code (5 atoms): 191 s on 16 vCPUs (Intel Xeon).", "HSE06 Fermi sheets at 295 K, for the sum over their triangles, in our DFT code (5 atoms): 424 s on 16 vCPUs (Intel Xeon).", "r²SCAN with spin–orbit coupling Fermi sheets at 295 K, for the sum over their triangles, in our DFT code (5 atoms): 517 s on 16 vCPUs (Intel Xeon).", "r²SCAN Fermi sheets at 0 K, for the sum over their triangles, in our DFT code (5 atoms): 148 s on 16 vCPUs (Intel Xeon)."]}